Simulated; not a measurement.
{"formula": "Gd2C3", "space_group": "I-43d", "property": "plasma frequency and Fermi velocity", "method": {"name": "r²SCAN", "program": "The DFT code and BoltzTraP2 26.3.1", "known_error": "In our tests on 28 metals, its plasma frequencies missed the measured ones by 13% in the median and were mostly too high, most of all in the magnets Fe and FeSn, at 1.7 and 2.6 times the measured."}, "notes": ["BoltzTraP2 interpolated the bands from 119 irreducible k-points. The sums over the Fermi surface are at 300 K, without spin–orbit coupling. The plasma frequency is Drude's, unscreened. All electrons are taken to have one mean free path λ, which isn't calculated. Correlations that make electrons heavier are left out.", "These are the figures of the magnetic order that is given, and can change much with that order.", "The remaining notes are on the crystal's structure and ground state.", "r²SCAN can choose the wrong magnetic order in a metal."], "caution": "Some of these results are doubtful; see the notes after them.", "structure": {"cell": {"a": 8.344}, "sites": [["Gd", "16c", 0.0514, 0.0514, 0.0514], ["C", "24d", 0.2956, 0, 0.25]], "relaxed_in": "r²SCAN", "starting_structure": "a calculated one from the Materials Project"}, "values": {"plasma_frequency_eV": 1.26, "rms_fermi_velocity_1e5_m_per_s": 2.77, "resistivity_times_mean_free_path_1e-16_ohm_m2": 91.3}, "ground_state": {"method": "r²SCAN", "program": "dft", "energy_above_hull_meV_per_atom": 23, "magnetic_order": "antiferromagnetic"}, "notes_on_the_results": {"notes": ["On their own k-mesh, these sums have 0.11 states per eV and atom at the Fermi level.", "In this method it has few carriers, whose number rests on a slight overlap of the bands, so these figures are only rough."]}, "run_times": {"this_property": ["r²SCAN single point with band energies, 5 runs (20 atoms, 7×7×7 k-mesh, spin-polarised): from 37 s (bands at 24 k-points) to 2.0 min (bands at 320 k-points) on 16 vCPUs (AMD EPYC), summing to 6.4 min.", "BoltzTraP2, band interpolation and Boltzmann transport, 3 runs (20 atoms, 12 bands): from 3 s (24 irreducible k-points) to 4 s (119 irreducible k-points) on 4 vCPUs (Intel Xeon), summing to 10 s.", "Together these used 1.7 vCPU-hours."]}}